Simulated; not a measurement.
{"formula": "BaLaCuTe2Se", "space_group": "Cmcm", "property": "large polarons", "method": {"name": "r²SCAN+rVV10, by Fröhlich's model and Feynman's solution of it, from the band masses, the Born charges and the vibrations at Γ, with the response to a field in r²SCAN", "program": "dft", "known_error": "In our tests on six simple semiconductors and halides, the electrons' coupling lay within 20% of the value that follows from measurements in five (listed by Devreese, arXiv:cond-mat/0004497) and was half of it in CuCl (whose measured phonon we took from memory), and holes, edges of d or f bands and compounds of Pb, Bi or Po weren't tested."}, "notes": ["Spin–orbit coupling is left out. Where an edge is made of the levels of Te or Se, other than s levels, it can change that carrier's mass severalfold, and the other values change with the mass.", "Masses are in electron masses, at the polar phonons' energy from each band edge, and α is the Fröhlich coupling. The model leaves out short-range forces, which can trap a carrier whatever its α.", "Here k is in the reciprocal vectors of the cell that is given.", "The remaining notes are on the crystal's structure and ground state.", "r²SCAN+rVV10 puts Cu's and Ag's filled d levels too high, so such a compound's gap is typically 0.6 to 1.1 eV too narrow, and can close.", "With spin–orbit coupling a gap in r²SCAN+rVV10 is usually too narrow, so it needn't be nearer the real one than the gap without."], "caution": "Some of these results are doubtful; see the notes after them.", "values": {"electron_frohlich_coupling": 1.25, "electron_polaron_binding_meV": 24, "electron_polaron_mass_m_e": 0.67, "hole_frohlich_coupling": 1.31, "hole_polaron_binding_meV": 25, "hole_polaron_mass_m_e": 0.7, "mean_longitudinal_polar_phonon_meV": 19}, "structure": {"cell": {"a": 4.448, "b": 14.692, "c": 11.268}, "sites": [["Ba", "4c", 0, 0.272, 0.25], ["La", "4a", 0, 0, 0], ["Cu", "4c", 0, 0.5324, 0.25], ["Te", "8f", 0, 0.3542, 0.5698], ["Se", "4c", 0, 0.9379, 0.25]], "relaxed_in": "r²SCAN+rVV10", "starting_structure": "a calculated one from the Open Quantum Materials Database"}, "ground_state": {"method": "r²SCAN+rVV10", "program": "dft", "energy_above_hull_meV_per_atom": 7, "magnetic_order": "none"}, "notes_on_the_results": {"notes": ["ε∞ is 7.65 and ε₀ is 14.5, and 1/ε∞ − 1/ε₀, as a mean over directions, is 0.0615. The longitudinal polar modes that screen most lie between 12 and 25 meV.", "Electrons, at the zone-boundary point k = (0, 1, 0): the conductivity mass is 0.53, and α uses ⟨√m⟩² = 0.55. Summed over the polar modes, α is 1.25, and with a mean phonon of 19 meV the length √(ħ/2mω) is 19.1 Å. The polaron is bound by 23.8 meV, and its mass is 0.67.", "Holes, at Γ: the conductivity mass is 0.51, and α uses ⟨√m⟩² = 0.62. Summed over the polar modes, α is 1.31, and with a mean phonon of 19 meV the length √(ħ/2mω) is 18.1 Å. The polaron is bound by 25.2 meV, and its mass is 0.70. With the band's anisotropy, the coupling is taken to add to the polaron's mass as α = 1.69 would in a round band. By direction and band, the masses run from about 0.22 to 2.0 or more, so one mass stands for them only roughly.", "With so narrow a calculated gap, ε∞ and a light band's mass can be far off, and the polarons' values with them."]}, "run_times": {"this_property": ["r²SCAN+rVV10 finite-difference Γ-point phonons with their ground state (12 atoms, 80 k-points): 1.9 min on 16 vCPUs (AMD EPYC).", "r²SCAN DFPT permittivity and Born charges with their ground state (12 atoms, 80 k-points, further k-points of its own for the field's response): 77 s on 16 vCPUs (AMD EPYC).", "r²SCAN+rVV10 single point with band energies, 2 runs (12 atoms, 24 k-points, bands at 56 k-points): 14 to 15 s each on 16 vCPUs (AMD EPYC).", "Together these used 59 vCPU-minutes."]}}